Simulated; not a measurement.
{"step": "Al(N(CH3)2)(EtCp)* → Al(N(CH3)2)* + (EtCp)*", "abbreviations": {"EtCp": "ethylcyclopentadienyl, C7H9"}, "face": "NiAl(100)", "about": "Part of a network of reactions for the thermal atomic layer deposition of NiAl on itself. The slab was cut from the crystal at rev-vdW-DF2's lattice (a = 2.881 Å), and is 8.6 Å thick, with its lowest 57% of atoms held and Al outermost. In rev-vdW-DF2 its surface energy is 26% above that of the lowest face that was tried, (110), at chemical potentials midway between those of the film's equilibria with its two neighbouring solids. In rev-vdW-DF2's tests of this slab with Cl, CO and an adatom, a finer k-mesh than the energies' moved an energy of adsorption by up to 0.02 eV (1.4%), a wider cell (where the site was the same) by 0.007 eV (0.4%), and more held layers by 0.03 eV (1.9%), where the percentages are of those energies' mean size.", "method": "Plane-wave PAW DFT in our DFT code. rev-vdW-DF2 made the structures and vibrations, from starts that learned potentials proposed, and r²SCAN+rVV10, optB88-vdW and RPBE are single points on those structures. optB88-vdW is close kin to rev-vdW-DF2, so their agreement shows little, and RPBE has no dispersion, so it binds large fragments too weakly. A star marks what is adsorbed. Each fragment is alone in its cell on a clean face, where a film that grows is crowded and rough. Energies are electronic, with no zero-point energy unless they say so. The slab is Al72Ni54, with its lowest 72 atoms held, in a cell of 1.49 nm² by 27.5 Å, with a dipole correction. Its k-mesh is 2×2 shifted for structures and 3×3 shifted for energies, which are extrapolated from a Gaussian smearing of 0.2 eV. Each energy had a search for lower electronic states. rev-vdW-DF2's also tested for a magnet, and the other methods have spin only where it found one. Wavenumbers are with the slab held still, so by the reduced mass the stretch of a bond to one of its atoms is too low, by up to about half where that atom is much the lighter. Reactants and products are each at their lowest found, and apart, from runs that aren't among those timed here. Atoms count as bonded within 1.22 times the sum of their covalent radii plus 0.1 Å, and hollows of different stacking aren't told apart.", "search": "The learned potential PET-MAD began 32 scans, and refined the lowest, which it also tried at 24 other places. Another learned potential climbed from 32 copies of the lowest tops. A second search began from a low pose of Al(N(CH3)2)(EtCp)* that DFT had relaxed. DFT tried 2 of the lowest paths, and a lower one may exist. Moves between sites and conformers are taken to be faster than the step. One calculator jumped between all these structures, which is the likely cause of any warning on its trajectory's energy.", "known_errors": ["Against 15 barriers of small molecules on Ru, Rh, Ir and NiAl, derived from measurements (three are those of functionals that match molecular beams, one of them RPBE), the mean absolute error was 0.41 eV (46% of the mean size) in rev-vdW-DF2, 0.50 (55%) in r²SCAN+rVV10, 0.35 (39%) in optB88-vdW and 0.16 (18%) in RPBE. On average rev-vdW-DF2 put the 7 from the gas 0.56 eV (77%) too low, the 5 splittings on the surface 0.29 eV (31%) too low and the 3 recombinations 0.28 eV (22%) too high. In rev-vdW-DF2, 29 differences between them of over 0.2 eV (0.87 on average) were 58% off, and 86% had the right sign. So rev-vdW-DF2 missed our pass mark (0.2 eV and 25%, with differences under 50% off and 85% right in sign). RPBE met it. Trends between faces are barely tested. No measured case had a halogen, a precursor or a large ligand, or was on Mo or a silicide.", "In all 26 whole reactions that were checked against tabulated enthalpies (of metal halides, carbonyls and RuO₄), all four methods put the way from the gaseous precursor to the film too far uphill, by a mean 1.6 to 1.9 eV a molecule (47% to 57% of the mean size). Their spread doesn't show this error, and how it's shared among the steps is unknown.", "A random 162 steps were searched again on PET-MAD alone, about three times as hard and from another seed. In rev-vdW-DF2 its top was over 0.1 eV lower (about 14% of a typical barrier) in 24, and that much higher in 11. Only 10 of the lower ones were converged saddles that lead to the products, and those were at most 0.5 eV lower.", "As a test of the program alone, VASP made r²SCAN+rVV10 single points on the same structures for 1099 steps of smaller fragments without spin. Its barriers differed from our DFT code's by a mean 0.004 eV (0.6% of their mean size), and by at most 0.03."], "outcome": "On the lowest proposed path DFT found no saddle, and its start relaxed straight to the products. The top is no stationary point: DFT relaxed it with its reacting coordinates held where PET-MAD's path was highest, and with springs on any other bond within the adsorbate that was about to part.", "top_above_the_reactants_eV": {"optB88-vdW": 0.84, "RPBE": 0.43}, "reaction_energy_eV": {"rev-vdW-DF2": -0.49, "r²SCAN+rVV10": -0.54, "optB88-vdW": -0.45, "RPBE": -0.75, "range": "0.30 eV, 54% of their mean size (0.09 eV without RPBE)", "signs": "agree"}, "rates": {"about": "By transition-state theory, at kT/h over the highest in free energy of the top and the two sides, with no tunnelling, diffusion or count of equivalent paths. Where two fragments meet, a constant is per site, and is to be multiplied by both coverages. The adsorbate's atoms vibrate harmonically on a rigid slab, with imaginary modes and those under 50 cm⁻¹ raised to that, which understates the entropy of what is loosely bound.", "°C": [200, 300, 400], "forward": {"rev-vdW-DF2_zero_point_change_to_the_top_eV": 0.0, "rev-vdW-DF2_prefactor_over_the_top_at_300_°C_per_s": "1.3e+14", "log10_rate_constant_per_s": {"rev-vdW-DF2": [5.5, 7.1, 8.2], "r²SCAN+rVV10": [5.4, 7.0, 8.1], "optB88-vdW": [5.0, 6.7, 7.8], "RPBE": [9.4, 10.3, 10.9], "range": [4.4, 3.6, 3.1], "range_without_RPBE": [0.5, 0.4, 0.4]}}, "backward": {"rev-vdW-DF2_zero_point_change_to_the_top_eV": 0.0, "rev-vdW-DF2_prefactor_over_the_top_at_300_°C_per_s": "1.9e+13", "log10_rate_constant_per_s": {"rev-vdW-DF2": [-0.5, 2.0, 3.7], "r²SCAN+rVV10": [-1.0, 1.5, 3.3], "optB88-vdW": [-0.6, 1.9, 3.6], "RPBE": [0.8, 3.0, 4.6], "range": [1.8, 1.5, 1.3], "range_without_RPBE": [0.5, 0.5, 0.4]}}}, "in_rev-vdW-DF2": {"apart": {"Al(N(CH3)2)(EtCp)*": "Al to 3 Al; C to 1 Al (×4); N to 1 Al", "Al(N(CH3)2)*": "Al to 4 Al; N to 1 Al", "(EtCp)*": "C to 1 Al (×4)"}, "along_the_path": {"top": {"eV_against_the_top_on_the_structures_mesh": 0.0, "parting_Al1–C16_Å": 2.58, "bonded": "Al to 4 Al; C to 1 Al (×2); N to 1 Al"}, "after": {"eV_against_the_top_on_the_structures_mesh": -0.22, "parting_Al1–C16_Å": 3.34, "bonded": "Al to 4 Al; C to 1 Al (×2); N to 1 Al"}}, "at_the_top": {"bonds_to_the_slab_Å": {"Al1–Al(s)": [2.54, 2.56, 2.78, 2.8], "C10–Al(s)": [2.3], "C12–Al(s)": [2.24], "N22–Al(s)": [2.08]}, "own_bonds_Å": {"C2–C6": 1.53, "C6–C9": 1.49, "C9–C10": 1.43, "C10–C12": 1.49, "C12–C14": 1.42, "C9–C16": 1.42, "C14–C16": 1.41, "Al1–N22": 1.98, "C18–N22": 1.48, "N22–C23": 1.48}, "bader_charge_e": "not given, as its basins were doubtful", "work_function_eV": {"clean": 4.24, "with_it": 3.4}, "largest_move_of_a_slab_atom_Å": 0.14, "wavenumbers_cm-1": "56 58 74 79 92 107 127 136 155 176 183 199 219 232 242 248 276 280 339 345 410 415 501 569 576 620 634 680 740 770 810 847 883 894 951 965 1008 1012 1035 1042 1052 1074 1093 1130 1160 1179 1195 1230 1275 1311 1347 1359 1376 1387 1402 1405 1414 1429 1432 1432 1444 1446 1448 2784 2884 2888 2930 2937 2945 2952 2985 2992 2993 2997 3015 3030 3030 3112", "structure_Å": "Al1 0.00 0.00 1.69; C2 -5.08 -0.30 3.82; H3 -5.66 -0.74 2.99; H4 -5.09 -1.00 4.66; H5 -5.60 0.62 4.12; C6 -3.64 0.02 3.38; H7 -3.11 0.56 4.17; H8 -3.69 0.71 2.51; C9 -2.85 -1.19 2.99; C10 -3.34 -2.31 2.26; H11 -4.37 -2.65 2.37; C12 -2.23 -3.30 2.20; H13 -2.44 -4.38 2.32; C14 -1.12 -2.70 2.85; H15 -0.15 -3.17 2.99; C16 -1.48 -1.40 3.27; H17 -0.88 -0.78 3.95; C18 -0.92 2.51 2.89; H19 -1.87 2.26 2.39; H20 -0.82 3.61 2.91; H21 -0.97 2.15 3.93; N22 0.22 1.90 2.17; C23 1.45 2.25 2.92; H24 2.32 1.77 2.45; H25 1.38 1.90 3.96; H26 1.61 3.34 2.93; Al(s) 0.23 2.29 0.13; Al(s) -1.82 0.25 -0.07; Al(s) 0.29 -1.80 -0.12; Al(s) 2.26 0.14 0.03; Al(s) -3.80 -1.78 0.07; Al(s) -1.77 -3.76 0.05"}}, "notes": ["Whatever has over nine atoms other than H is in a wider cell than the rest. Each energy is taken against its own cell's clean slab."], "doubts": ["Some of these results are doubtful; see the notes after them."], "notes_on_the_results": {"doubts": ["Al(N(CH3)2)(EtCp)* has a ring that lies on the slab, and holds its Al by only one carbon, so it's well on the way to splitting."]}, "run_times": ["a search for a fragment's poses with the learned potential PET-MAD (152 atoms): 1,394 s on 16 vCPUs (AMD EPYC).", "a search for a step's saddles with the learned potential PET-MAD, 2 runs (152 atoms): 1,104 to 2,253 s each on 16 vCPUs (Intel Xeon).", "rev-vdW-DF2 search for a saddle and its ends in our DFT code, with the learned potential PET-MAD choosing the steps, 3 runs (152 atoms): 203 to 3,861 s each on 16 vCPUs (AMD EPYC, Intel Xeon).", "rev-vdW-DF2 relaxation of a slab in our DFT code (126 atoms): 69 s on 16 vCPUs (Intel Xeon).", "rev-vdW-DF2 single point on a slab in our DFT code, with a search for lower electronic states, 3 runs (126 to 152 atoms): 41 to 721 s each on 16 vCPUs (AMD EPYC).", "r²SCAN+rVV10 single point on a slab in our DFT code, with a search for lower electronic states, 2 runs (126 to 152 atoms): 311 to 386 s each on 16 vCPUs (AMD EPYC, Intel Xeon).", "optB88-vdW single point on a slab in our DFT code, with a search for lower electronic states, 2 runs (126 to 152 atoms): 147 to 259 s each on 16 vCPUs (Intel Xeon).", "RPBE single point on a slab in our DFT code, with a search for lower electronic states, 2 runs (126 to 152 atoms): 98 to 196 s each on 16 vCPUs (Intel Xeon).", "searches for saddles and their ends with a learned potential, and not DFT (152 atoms): 23 s on one shared H100.", "rev-vdW-DF2 force constants of an adsorbate by finite differences in our DFT code, 5 runs (152 atoms): 734 to 3,040 s each on 16 vCPUs (AMD EPYC, Intel Xeon)."]}